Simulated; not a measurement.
{"formula": "Ba8Rh3S", "space_group": "R-3m", "property": "relaxed structure and formation energy", "method": {"name": "r²SCAN+rVV10", "program": "dft", "known_error": "On layered crystals in our tests, it missed measured formation enthalpies by 0.08 eV per atom and volumes by 1.9% on average. Its competing phases and elements may have used any of our builds. Put on one zero, their energies agreed within 0.13 meV per atom in nine of ten, but about one magnetic run in fifty ended in another state."}, "notes": ["A learned potential took the relaxation's first steps, and DFT finished it. No distortion of lower symmetry was looked for, except any that an order of spins or orbitals brings, so the crystal may be unstable against one.", "The hull is built from a list of measured and predicted phases of these elements, in the same method. Most of those were relaxed by a learned potential and then loosely by DFT, which in a few left the potential's cell as it was.", "In our tests the cohesive energies of 22 transition metals missed by 0.4 eV per atom on average, and a compound carries its elements' errors in proportion.", "The states at the Fermi level are averaged over about 0.1 eV.", "A label such as Ba1 counts that element's sites, in the structure's order.", "The formation energy is relative to bcc Ba, fcc Rh and orthorhombic S₈.", "Our list of phases has no other structure of this formula, so none was compared.", "r²SCAN+rVV10 can give a metal moments that are too large, or that the real one lacks, and can choose the wrong order."], "caution": "Some of these results are doubtful; see the notes after them.", "values": {"formation_energy_eV_per_atom": -0.528, "energy_above_hull_meV_per_atom": 39, "cohesive_energy_eV_per_atom": 3.72, "band_gap_eV": 0.0, "states_at_fermi_level_per_eV_per_atom": 0.53, "unenhanced_sommerfeld_coefficient_mJ_per_K2_per_mol_of_atoms": 1.25, "density_g_per_cm3": 4.64, "volume_Å3_per_atom": 42.9, "magnetic_order": "ferromagnetic", "kind_of_order_is_decided_in_this_method": false, "net_moment_μB_per_formula_unit": 2.05, "dimensions_of_bonding": 2, "is_polar": false, "nearest_neighbours_Å": {"Ba–Rh": 3.02, "Ba–S": 3.12}, "neighbours": {"Ba1": "3 Rh at 3.11 Å", "Ba2": "2 Rh at 3.02 Å and 1 S at 3.12 Å", "Rh": "6 Ba (4 at 3.02 and 2 at 3.11 Å) [octahedron, angles 85 to 95°]", "S": "6 Ba at 3.12 Å [SBa₆ octahedron, angles 84 to 96°]"}, "lowest_mixture_of_other_formulas": [{"formula": "Ba3Rh", "space_group": "C2/m", "share_of_atoms": 0.714, "formation_energy_eV_per_atom": -0.191, "structure_is_by_analogy": true}, {"formula": "BaS", "space_group": "Fm-3m", "share_of_atoms": 0.167, "formation_energy_eV_per_atom": -2.448, "structure_is_from": "the Materials Project"}, {"formula": "Ba2Rh3", "space_group": "Cmce", "share_of_atoms": 0.119, "formation_energy_eV_per_atom": -0.186, "structure_is_from": "OQMD"}], "energy_above_that_mixture_meV_per_atom": 39}, "structure": {"cell": {"a": 9.02, "c": 21.919}, "sites": [["Ba", "6c", 0, 0, 0.2443], ["Ba", "18h", 0.1616, 0.8384, 0.0938], ["Rh", "9d", 0.5, 0, 0.5], ["S", "3b", 0, 0, 0.5]], "relaxed_in": "r²SCAN+rVV10", "before_relaxation": {"source": "a calculated one from the Alexandria database", "space_group": "R-3m", "cell": {"a": 9.199, "c": 22.087}, "sites": [["Ba", "6c", 0, 0, 0.2443], ["Ba", "18h", 0.163, 0.837, 0.0936], ["Rh", "9d", 0.5, 0, 0.5], ["S", "3b", 0, 0, 0.5]]}}, "notes_on_the_results": {"notes": ["A rougher run with slight opposed spins ended close enough in energy to parallel spins that those may not be the lowest, so the kind of order isn't decided.", "The strongest bonds, judged by their lengths, form layers, and the shortest contact between those is Ba–Ba at 4.82 Å.", "The relaxed crystal is itself among the listed phases, one from Alexandria."]}, "run_times": {"relaxation_and_ground_state": ["The learned potential PET-MAD, first guess at the structure, which DFT may not use (12 atoms): 9 s on 4 vCPUs (Intel Xeon).", "r²SCAN+rVV10 single point, 2 runs (12 atoms): 9 s (4×4×4 k-mesh, light settings) and 17 s (16 k-points, spin-polarised) on 4 vCPUs (AMD EPYC).", "r²SCAN+rVV10 single point, 7 runs (spin-polarised, light settings): from 12 s (12 atoms, 4×4×4 k-mesh) to 41 s (24 atoms, 32 k-points) on 16 vCPUs (AMD EPYC), summing to 2.3 min.", "r²SCAN+rVV10 relaxation, 4 runs (12 atoms): from 14 s (80 k-points, 6 steps) to 24 s (6×6×6 k-mesh, spin-polarised, 2 steps) on 16 vCPUs (AMD EPYC), summing to 82 s.", "r²SCAN+rVV10 single point with band energies (12 atoms, 6×6×6 k-mesh, bands at 60 k-points, spin-polarised): 42 s on 16 vCPUs (AMD EPYC).", "Together these used 72 vCPU-minutes."]}}